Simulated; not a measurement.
{"formula": "CuBe2GaS4", "space_group": "I-42m", "property": "refractive index and optical absorption", "method": {"name": "r²SCAN by independent particles, moved to HSE06's gap, without excitons, local fields, phonons or spin–orbit coupling", "program": "dft", "known_error": "In our tests on 54 crystals with direct gaps over 1.2 eV, it missed the refractive index measured below the gap by 3% on average, while Abbe numbers were about a quarter too high, and absorption near the edge was often only half the measured."}, "notes": ["The onsets share the error of HSE06's gap. In our tests on 80 compounds of Cu or Ag, HSE06 missed the measured gap by 0.35 eV on average, and was usually too narrow.", "Coordinates of k are in the reciprocal axes of the conventional cell.", "The remaining notes are on the crystal's structure and ground state.", "r²SCAN puts Cu's and Ag's filled d levels too high, so such a compound's gap is typically 0.6 to 1.1 eV too narrow, and can close."], "structure": {"cell": {"a": 5.076, "c": 10.202}, "sites": [["Cu", "2a", 0, 0, 0], ["Be", "4d", 0, 0.5, 0.25], ["Ga", "2b", 0, 0, 0.5], ["S", "8i", 0.2495, 0.2495, 0.1363]], "relaxed_in": "r²SCAN", "starting_structure": "a calculated one, made by putting other elements into a structure from the Materials Project or the Crystallography Open Database and relaxing it with the learned potential PET-OMat"}, "values": {"refractive_index_at_long_wavelengths": 2.39, "electronic_permittivity": 5.7, "refractive_index_at_589_nm": 2.49, "refractive_index_at_589_nm_by_polarisation": {"across c": 2.48, "along c": 2.5}, "birefringence_at_long_wavelengths": 0.021, "birefringence_at_589_nm": 0.023, "abbe_number": 19, "onset_of_direct_absorption_at_1_per_μm_eV": 3.65, "onset_above_band_gap_eV": 0.24, "onset_of_direct_absorption_at_10_per_μm_eV": 4.01, "direct_absorption_at_589_nm_per_μm": 0, "efficiency_of_an_ideal_solar_cell_0.5_μm_thick_by_direct_absorption_percent": 0.7}, "ground_state": {"method": "r²SCAN", "program": "dft", "energy_above_hull_meV_per_atom": 27, "magnetic_order": "none"}, "notes_on_the_results": {"notes": ["Every transition is moved up by 0.77 eV, which makes the least direct gap 3.57 eV, as in HSE06. The band gap in HSE06 is 3.41 eV, and without phonons nothing is absorbed between the two.", "The transition across r²SCAN's least direct gap, at a point near k = (0, 0, 0.13), is allowed: its Kane energy 2|p|²/m is 1.3 eV, as a mean over polarisations (1.9 across c and 0.00 along c). That is summed over the 2 transitions within about 0.03 eV of the lowest.", "Some polarisation reaches 1 per μm at 3.60 eV, and at 3.88 eV all of them do, a spread of 0.28 eV. By axis, it is first reached at 3.60 eV across c and 3.88 eV along c.", "Up to 11 eV, the mean ε₂, smoothed, has peaks of 4.1 at 4.8 eV and 12 at 8.1 eV."]}, "run_times": {"this_property": ["HSE06 single point with band energies (8 atoms, 75 k-points, bands at 3 k-points): 36 s on 16 vCPUs (Intel Xeon).", "r²SCAN single point with independent-particle optics, 2 runs (8 atoms, 128 k-points): 6 s (1 k-point for the optics, 14 empty bands) and 37 s (28 empty bands) on 4 vCPUs (AMD EPYC).", "Together these used 12 vCPU-minutes."]}}